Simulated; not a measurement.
{"formula": "C18H20N4", "space_group": "P-1", "property": "Bader charges", "method": {"name": "r²SCAN+rVV10, with Bader's analysis of the density", "program": "our DFT code", "known_error": "In our tests on over 100 crystals, our DFT code's and VASP's mean charges of an element differed by 0.01 e in the median, and by about 0.3 e at most, in perchlorates, where our DFT code's match a calculation with all the electrons."}, "notes": ["Sites are numbered by element in the order of the structure's list, and are given only where an element's atoms differ by 0.05 e or more.", "A Bader charge is not an oxidation state: in a salt it's usually smaller, and in an alloy it also counts how the atoms share the space.", "Our own script averages the atoms' charges, and gives any maximum of the density on a bond between two like atoms of a non-metal or metalloid to those atoms.", "The remaining notes are on the crystal's structure and ground state.", "In a crystal of molecules, the gap in r²SCAN+rVV10 was typically 35 to 45% narrower than by G₀W₀ in our tests."], "values": {"mean_charges_e": {"C": 0.24, "H": 0.04, "N": -1.26}, "charges_of_unlike_sites_e": {"C1": -0.03, "C2": -0.04, "C3": -0.03, "C4": 0.56, "C5": 0.54, "C6": 0.01, "C7": 0.72, "C8": 0.38, "C9": 0.02, "H1": 0.09, "H2": 0.05, "H3": 0.04, "H4": 0.02, "H5": 0.08, "H6": 0.0, "H7": 0.0, "H8": -0.01, "H9": 0.0, "H10": 0.1}, "mean_basin_volumes_Å3": {"C": 9.2, "H": 6.6, "N": 16.2}}, "structure": {"cell": {"a": 5.529, "b": 8.239, "c": 8.733, "alpha": 72.75, "beta": 75.86, "gamma": 85.79}, "sites": [["C", "2i", 0.0149, 0.2945, 0.0117], ["C", "2i", 0.0714, 0.104, 0.2657], ["C", "2i", 0.1404, 0.2516, 0.1373], ["C", "2i", 0.1235, 0.9921, 0.7365], ["C", "2i", 0.1797, 0.809, 0.9795], ["C", "2i", 0.3074, 0.6332, 0.5003], ["C", "2i", 0.3253, 0.7666, 0.1063], ["C", "2i", 0.4476, 0.5972, 0.3396], ["C", "2i", 0.4677, 0.5883, 0.6263], ["H", "2i", 0.0612, 0.4065, 0.9074], ["H", "2i", 0.1683, 0.0635, 0.3646], ["H", "2i", 0.1802, 0.1094, 0.6389], ["H", "2i", 0.134, 0.5594, 0.5503], ["H", "2i", 0.2878, 0.332, 0.1361], ["H", "2i", 0.255, 0.7676, 0.4742], ["H", "2i", 0.365, 0.613, 0.7414], ["H", "2i", 0.3645, 0.332, 0.4186], ["H", "2i", 0.3868, 0.3198, 0.7122], ["H", "2i", 0.4693, 0.8588, 0.0906], ["N", "2i", 0.2497, 0.9504, 0.8548], ["N", "2i", 0.2871, 0.6299, 0.2248]], "relaxed_in": "r²SCAN+rVV10", "starting_structure": "a measured one from the Crystallography Open Database"}, "ground_state": {"method": "r²SCAN+rVV10", "program": "our DFT code", "energy_above_hull_meV_per_atom": 184, "magnetic_order": "none"}, "notes_on_the_results": {"notes": ["The remaining notes are on the crystal's structure and ground state.", "Its volume ends 7% smaller than in the measured structure from which it began. The calculation leaves out thermal and zero-point expansion."]}, "run_times": {"this_property": ["Our DFT code, r²SCAN+rVV10 single point with Bader charges (42 atoms, 112 k-points): 20 s on 16 vCPUs (AMD EPYC)."]}}